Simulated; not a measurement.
{"formula": "LiInS2", "space_group": "Pna2_1", "property": "an insulator's quasiparticle gap, as photoemission measures it", "method": {"name": "a repeat of G₀W₀, starting from the crystal as relaxed in r²SCAN", "program": "VASP 6.6.1", "settings": {"start": "r²SCAN"}, "as_run": ["G₀W₀ was repeated only on a coarser k-mesh and with the smaller bases, with no estimate of the repeat's own error. The corrections for finer meshes and for the largest basis are our DFT code's in both results, and are unchecked."], "by_quantity": ["band gap, least direct gap: G₀W₀ from r²SCAN"], "the_first_calculation_in_general": "One step of many-body perturbation theory corrects a starting functional's band edges for screened exchange and correlation. Excitons, phonons and spin–orbit coupling, which usually lower absorption edges, are left out. Started from r²SCAN it averaged 0.1 eV above 24 simple solids' measured gaps, and started from HSE06 0.3, scattering by 0.2. From r²SCAN, shallow filled d levels left gaps too narrow, by 1.4 eV in CuCl and 0.5 in ZnO, probably partly because our basis is incomplete. Our DFT code calculates the quasiparticle levels. Our own scripts extrapolate them in plane waves and k-points, interpolate the corrections onto the crystal's denser bands, and for heavy atoms may estimate spin–orbit coupling from its effect in r²SCAN."}, "notes": ["VASP repeated G₀W₀ from r²SCAN on the ground state's structure, with its own PAW files, on 2 k-points. VASP also repeated the runs that extrapolate the basis, up to a cutoff of 165 eV in the screening, on a coarse mesh. The corrections for finer meshes and higher cutoffs are our DFT code's."], "caution": "Some of these results are doubtful; see the notes after them.", "structure": {"cell": {"a": 6.934, "b": 8.095, "c": 6.527}, "sites": [["Li", "4a", 0.0852, 0.1242, 0], ["In", "4a", 0.0812, 0.6256, 0.0019], ["S", "4a", 0.081, 0.6279, 0.3818], ["S", "4a", 0.083, 0.1231, 0.3751]], "relaxed_in": "r²SCAN", "starting_structure": "a measured one from the Crystallography Open Database"}, "values": {"band_gap_by_G₀W₀_from_r²SCAN_in_eV": 3.94, "least_direct_gap_by_G₀W₀_from_r²SCAN_in_eV": 3.94, "excess_of_the_least_direct_gap_over_the_band_gap_by_G₀W₀_from_r²SCAN_in_eV": 0}, "notes_on_the_results": {"notes": ["Band gap by G₀W₀: 3.94 eV with VASP's runs in place of those of our DFT code, against 3.90 from our DFT code alone.", "G₀W₀ was repeated only on a coarser k-mesh and with the smaller bases, with no estimate of the repeat's own error. The corrections for finer meshes and for the largest basis are our DFT code's in both results, and are unchecked."]}, "run_times": {"this_calculation": ["VASP, G₀W₀@r²SCAN quasiparticle energies with their ground state, 2 runs (16 atoms, 2 k-points): 7.2 min (960 bands, 105 eV screening cutoff) and 9.1 min (896 bands, 100 eV screening cutoff) on 16 vCPUs.", "VASP, G₀W₀@r²SCAN quasiparticle energies with their ground state (16 atoms, 2 k-points, 1,860 bands, 165 eV screening cutoff): 80 min on 60 vCPUs (Intel Xeon).", "Together these used 85 vCPU-hours."]}}